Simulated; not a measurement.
{"formula": "K2Li3GaO4", "space_group": "P2_1/c", "property": "Bader charges", "method": {"name": "r²SCAN, with Bader's analysis of the density", "program": "our DFT code", "known_error": "In our tests on over 100 crystals, our DFT code's and VASP's mean charges of an element differed by 0.01 e in the median, and by about 0.3 e at most, in perchlorates, where our DFT code's match a calculation with all the electrons."}, "notes": ["Sites are numbered by element in the order of the structure's list, and are given only where an element's atoms differ by 0.05 e or more.", "A Bader charge is not an oxidation state: in a salt it's usually smaller, and in an alloy it also counts how the atoms share the space.", "Our own script averages the atoms' charges, and gives any maximum of the density on a bond between two like atoms of a non-metal or metalloid to those atoms.", "The remaining notes are on the crystal's structure and ground state.", "The gap in r²SCAN is typically 20 to 30% too narrow, by our tests."], "structure": {"cell": {"a": 5.513, "b": 8.754, "c": 10.902, "beta": 111.55}, "sites": [["K", "4e", 0.2031, 0.0076, 0.3612], ["K", "4e", 0.2192, 0.2254, 0.6077], ["Li", "4e", 0.1185, 0.738, 0.7013], ["Li", "4e", 0.1269, 0.009, 0.9297], ["Li", "4e", 0.4068, 0.5363, 0.2968], ["Ga", "4e", 0.3983, 0.7112, 0.5634], ["O", "4e", 0.2425, 0.5509, 0.6233], ["O", "4e", 0.2466, 0.1773, 0.8572], ["O", "4e", 0.2673, 0.6895, 0.3809], ["O", "4e", 0.2818, 0.6089, 0.1146]], "relaxed_in": "r²SCAN", "starting_structure": "a calculated one from the Materials Project"}, "values": {"mean_charges_e": {"K": 0.81, "Li": 0.88, "Ga": 1.78, "O": -1.51}, "charges_of_unlike_sites_e": {"O1": -1.54, "O2": -1.5, "O3": -1.51, "O4": -1.49}, "mean_basin_volumes_Å3": {"K": 17.9, "Li": 3.0, "Ga": 9.1, "O": 17.1}}, "ground_state": {"method": "r²SCAN", "program": "our DFT code", "energy_above_hull_meV_per_atom": 0, "magnetic_order": "none"}, "run_times": {"this_property": ["Our DFT code, r²SCAN single point with Bader charges (40 atoms, 84 k-points): 18 s on 16 vCPUs (AMD EPYC)."]}}